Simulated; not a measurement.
{"formula": "HfTi2Fe9", "space_group": "R-3m", "property": "magnetic ground state among collinear orders", "method": {"name": "r²SCAN", "program": "dft", "known_error": "On metals of V to Ni other than oxides and halides in our tests, it told rightly whether a magnet has a net moment or is an antiferromagnet in 82 of 96, made strong magnets' net moments 14% too large on average, and gave moments to 13 of 22 that have no magnetic order. Its competing phases and elements may have used any of our builds. Put on one zero, their energies agreed within 0.13 meV per atom in nine of ten, but about one magnetic run in fifty ended in another state."}, "notes": ["The moments are spins alone, and a site's is that within a sphere whose radius is about 0.4 of its atom's shortest bond.", "A label such as Fe1 counts that element's sites, in the structure's order.", "The values with spin–orbit coupling rest on a further run, with no atom moved and the spins started along c. All the others leave it out.", "Moments that are too large can reverse the polarisation's sign, as they do in iron.", "r²SCAN puts the magnetic metals Cr, Fe and Co too low in energy beside many of their compounds, so one that has been made can seem unstable, most of all where that element is among its competing phases.", "In our tests r²SCAN made most magnetic metals' net moments too large, a few by over half. A weak moment can be several times too large, and even a large one may not be real."], "caution": "Some of these results are doubtful; see the notes after them.", "values": {"magnetic_order": "ferrimagnetic", "kind_of_order_is_decided_in_this_method": true, "net_moment_μB_per_formula_unit": 17.63, "magnetisation_T": 1.28, "site_moments_μB": {"Hf": -0.46, "Ti": -1.16, "Fe1": 2.39, "Fe2": 2.57, "Fe3": 2.53}, "spin_polarisation_at_fermi_level_percent": -8, "with_spin_orbit": {"sizes_of_spin_moments_μB": {"Hf": 0.46, "Ti": 1.17, "Fe": {"from": 2.39, "to": 2.56}}, "net_spin_moment_μB_per_formula_unit": 17.55}, "without_it_on_the_same_k_points": {"sizes_of_spin_moments_μB": {"Hf": 0.47, "Ti": 1.17, "Fe": {"from": 2.39, "to": 2.57}}, "net_spin_moment_μB_per_formula_unit": 17.56}, "list_of_orders": [{"order": "the ground state's order (spins opposed in none of the Fe1–Fe3 pairs at 2.39 Å, none of the Fe2–Fe3 pairs at 2.43 Å, none at 2.45 Å and all of the Fe3–Ti pairs at 2.80 Å)", "energy_meV_per_magnetic_atom": 0}, {"order": "spins opposed in none of the Fe1–Fe3 pairs at 2.39 Å, none of the Fe2–Fe3 pairs at 2.43 Å, all at 2.45 Å and all of the Fe3–Ti pairs at 2.80 Å", "energy_meV_per_magnetic_atom": 138}, {"order": "spins opposed in none of the Fe1–Fe3 pairs at 2.39 Å, all of the Fe2–Fe3 pairs at 2.43 Å, none at 2.45 Å and all of the Fe3–Ti pairs at 2.80 Å", "energy_meV_per_magnetic_atom": 152}, {"order": "spins opposed in all of the Fe1–Fe3 pairs at 2.39 Å, all of the Fe2–Fe3 pairs at 2.43 Å, all at 2.45 Å and all of the Fe3–Ti pairs at 2.80 Å (0.6 μB on Ti)", "energy_meV_per_magnetic_atom": 373}]}, "structure": {"cell": {"a": 4.859, "c": 23.567}, "sites": [["Hf", "3a", 0, 0, 0], ["Ti", "6c", 0, 0, 0.1436], ["Fe", "3b", 0, 0, 0.5], ["Fe", "6c", 0, 0, 0.3331], ["Fe", "18h", 0.1653, 0.8347, 0.2484]], "relaxed_in": "r²SCAN", "starting_structure": "a calculated one from the Alexandria database"}, "ground_state": {"method": "r²SCAN", "program": "dft", "energy_above_hull_meV_per_atom": 35}, "notes_on_the_results": {"notes": ["By their coarse meshes of k-points, the list's energies can be several meV off.", "The polarisation is averaged over about 0.1 eV, and is negative since it favours the minority spin.", "This is the lowest state found from 87 collinear starts. The list's distances and energies, per Fe, are from rougher runs with fewer k-points, on the structure relaxed from parallel spins. Some spins of a parallel start turned over by themselves, so there is no relaxed parallel state to compare with. The list leaves out further states, from +158 up."]}}